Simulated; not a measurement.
{"formula": "MnMoN2", "space_group": "Pbcm", "property": "orbital make-up of the electronic states", "method": {"name": "r²SCAN, with Löwdin's projections of the states", "program": "our DFT code", "known_error": "In our tests on 61 crystals, our DFT code and VASP agreed within 0.05 eV on a centre and 1 point on a share nine times in ten, but another choice of orbitals often changes a share by 10 to 60% of itself, and typically moves a centre by 0.1 eV, or by 0.3 for an early metal's d and 0.7 for a metal's p."}, "notes": ["Our DFT code projects the states on free atoms' orbitals, made orthogonal by Löwdin's method, and our own script averages over energy, so counts and shares are approximate.", "A shell's centre is the mean energy of the middle 80% of its filled states, over all its element's atoms, and its marks are the means around their 10% and 90% points. Its count includes its share of the bonds, so a formally empty shell has one too.", "What a shell has below the lowest energy that is counted, as in the 2s bands of N, O and F, is left out, so its count can be short.", "Energies are from the valence-band top, and states are counted down to −12 eV. A shell may have gaps between its marks, so its centre is a mean and needn't be a level. Weight in a distant band can pull a mark far out, and the centre too.", "The shares of the highest filled and the lowest empty state are means over any states that are degenerate with them. Those within 0.3 eV can differ, since a flatter band nearby can outweigh that state.", "The rest of the states lies in shells that aren't named, such as most elements' outer s, or in no orbital, as between the atoms. Most metals' empty p shells aren't projected on, so their neighbours' counts and shares take in part of that weight.", "The remaining notes are on the crystal's structure and ground state.", "r²SCAN can choose the wrong magnetic order, or give one to a crystal that really has none."], "caution": "The crystal's structure or ground state is in some doubt; see the notes after the results.", "values": {"filled_shells": {"Mn 3d": {"electrons_per_atom": 5.3, "centre_eV": -3.22, "lower_mark_eV": -5.9, "upper_mark_eV": -0.9}, "Mo 4d": {"electrons_per_atom": 4.3, "centre_eV": -4.21, "lower_mark_eV": -7.4, "upper_mark_eV": -1.2}, "N 2p": {"electrons_per_atom": 4.2, "centre_eV": -5.09, "lower_mark_eV": -7.4, "upper_mark_eV": -2.0}}, "shares_within_0.3_eV_of_the_valence_band_top_percent": {"N 2p": 35, "Mn 3d": 35, "Mo 4d": 24, "the rest": 6}, "shares_within_0.3_eV_of_the_conduction_band_bottom_percent": {"Mo 4d": 37, "Mn 3d": 34, "N 2p": 17, "the rest": 13}, "shares_of_the_highest_filled_state_percent": {"N 2p": 54, "Mn 3d": 40, "Mo 4d": 2, "the rest": 4}, "shares_of_the_lowest_empty_state_percent": {"Mo 4d": 36, "Mn 3d": 35, "N 2p": 13, "the rest": 16}}, "structure": {"cell": {"a": 2.896, "b": 5.037, "c": 11.014}, "sites": [["Mn", "4c", 0.2117, 0.25, 0], ["Mo", "4d", 0.2504, 0.2491, 0.25], ["N", "8e", 0.2526, 0.5838, 0.6319]], "relaxed_in": "r²SCAN", "starting_structure": "a calculated one from the Materials Project"}, "ground_state": {"method": "r²SCAN", "program": "our DFT code", "energy_above_hull_meV_per_atom": 11, "magnetic_order": "antiferromagnetic"}, "notes_on_the_results": {"notes": ["The remaining notes are on the crystal's structure and ground state.", "The crystal's relaxation began in space group P6_3/mmc with 8 atoms in the primitive cell, and didn't keep that symmetry.", "The crystal lies 11 meV per atom above another structure of this formula, one from our own calculations in space group P6_3/mmc.", "A non-collinear magnetic order, of which none was calculated, is likely to be lower.", "Without a U, the gap in r²SCAN of a compound with moments on an open d shell can be several times too narrow."]}, "run_times": {"this_property": ["Our DFT code, r²SCAN single point with density of states (32 atoms, 90 k-points, 550-point k-mesh for the density of states, spin-polarised): 66 s on 16 vCPUs (AMD EPYC)."]}}